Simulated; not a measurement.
{"formula": "Ca2TiPt7P3", "space_group": "I-4m2", "property": "relaxed structure and formation energy", "method": {"name": "r²SCAN", "program": "our DFT code", "known_error": "On compounds other than oxides and halides in our tests, it missed measured formation enthalpies by 0.06 eV per atom and volumes by 1.6% on average. Its competing phases and elements may have used any of our builds. Put on one zero, their energies agreed within 0.13 meV per atom in nine of ten, but about one magnetic run in fifty ended in another state."}, "notes": ["A learned potential took the relaxation's first steps, and DFT finished it. No distortion of lower symmetry was looked for, except any that an order of spins or orbitals brings, so the crystal may be unstable against one.", "The values with spin–orbit coupling rest on a further run, with no atom moved. All the others leave it out. In our tests on six compounds, our DFT code and VASP differed by 0.01 eV per atom on average in the coupling's effect on the formation energy.", "The hull is built from a list of measured and predicted phases of these elements, in the same method. Most of those were relaxed by a learned potential and then loosely by DFT, which in a few left the potential's cell as it was.", "In our tests the cohesive energies of 22 transition metals missed by 0.4 eV per atom on average, and a compound carries its elements' errors in proportion.", "The states at the Fermi level are averaged over about 0.1 eV.", "A label such as Pt1 counts that element's sites, in the structure's order.", "Our list of phases has no other structure of this formula, so none was compared."], "values": {"formation_energy_eV_per_atom": -1.053, "energy_above_hull_meV_per_atom": 0, "cohesive_energy_eV_per_atom": 5.57, "band_gap_eV": 0.0, "states_at_fermi_level_per_eV_per_atom": 0.41, "unenhanced_sommerfeld_coefficient_mJ_per_K2_per_mol_of_atoms": 0.98, "density_g_per_cm3": 12.04, "volume_Å3_per_atom": 16.83, "magnetic_order": "none", "formation_energy_with_spin_orbit_eV_per_atom": -1.026, "band_gap_with_spin_orbit_eV": 0.0, "states_at_fermi_level_with_spin_orbit_per_eV_per_atom": 0.44, "dimensions_of_bonding": 3, "is_polar": false, "nearest_neighbours_Å": {"Pt–P": 2.29, "Pt–Pt": 2.77, "Ti–Pt": 2.77, "Ca–P": 3.02}, "neighbours": {"Ca": "6 P (2 at 3.02 and 4 at 3.09 Å) and 4 Pt at 3.05 Å [CaP₆ trigonal prism]", "Ti": "12 Pt (4 at 2.77, 4 at 2.79 and 4 at 2.84 Å) [cuboctahedron]", "Pt1": "8 Pt (4 at 2.77 and 4 at 2.79 Å) and 4 Ti at 2.84 Å [cuboctahedron]", "Pt2": "3 P (1 at 2.29 and 2 at 2.32 Å) [PtP₃ trigonal plane]", "Pt3 and Pt4": "2 P at 2.43 to 2.45 Å (110 to 111° apart), 2 Ti at 2.77 to 2.79 Å and 6 Pt at 2.77 to 2.84 Å", "P1": "4 Pt at 2.32 Å and 4 Ca at 3.02 Å", "P2": "5 Pt (1 at 2.29, 2 at 2.43 and 2 at 2.45 Å) and 4 Ca at 3.09 Å"}, "lowest_mixture_of_other_formulas": [{"formula": "TiPt3", "space_group": "P6_3/mmc", "share_of_atoms": 0.308, "formation_energy_eV_per_atom": -0.919, "structure_is_from": "the Materials Project"}, {"formula": "CaPt3P", "space_group": "P4/nmm", "share_of_atoms": 0.269, "formation_energy_eV_per_atom": -0.967, "structure_is_by_analogy": true}, {"formula": "CaPtP", "space_group": "Pmc2_1", "share_of_atoms": 0.254, "formation_energy_eV_per_atom": -1.29, "structure_is_from": "the Materials Project"}, {"formula": "CaPt4P6", "space_group": "C2/c", "share_of_atoms": 0.169, "formation_energy_eV_per_atom": -0.937, "structure_is_by_analogy": true}], "energy_above_that_mixture_meV_per_atom": -24}, "structure": {"cell": {"a": 4.02, "c": 27.064}, "sites": [["Ca", "4e", 0, 0, 0.1667], ["Ti", "2a", 0, 0, 0], ["Pt", "2b", 0, 0, 0.5], ["Pt", "4e", 0, 0, 0.293], ["Pt", "4f", 0, 0.5, 0.0706], ["Pt", "4f", 0, 0.5, 0.5717], ["P", "2c", 0, 0.5, 0.25], ["P", "4e", 0, 0, 0.3776]], "relaxed_in": "r²SCAN", "before_relaxation": {"source": "a calculated one, made by putting other elements into a structure from the Materials Project or the Crystallography Open Database and relaxing it with the learned potential PET-OMat", "space_group": "I-4m2", "cell": {"a": 4.053, "c": 27.183}, "sites": [["Ca", "4e", 0, 0, 0.1673], ["Ti", "2a", 0, 0, 0], ["Pt", "2b", 0, 0, 0.5], ["Pt", "4e", 0, 0, 0.2929], ["Pt", "4f", 0, 0.5, 0.0716], ["Pt", "4f", 0, 0.5, 0.572], ["P", "2c", 0, 0.5, 0.25], ["P", "4e", 0, 0, 0.3779]]}}, "notes_on_the_results": {"notes": ["Through its 6 P, Ca shares faces with 2 Ca, edges with 2 Ca and 9 Pt, and corners with 8 Ca (Ca–P–Ca 124 to 134°) and 10 Pt. Through its 3 P, Pt2 shares edges with 5 Ca, and corners with 2 Ca and 10 Pt (Pt–P–Pt 105 to 125°). Through their 2 P, Pt3 and Pt4 each share edges with 2 Ca, and corners with 4 Ca and 8 Pt (Pt–P–Pt 71 to 125°). That count leaves out Ti.", "The formation energy is relative to fcc Ca, ω-Ti (lower in r²SCAN than its usual form), fcc Pt and black P (measured enthalpies usually start from red P or else from white P, which lies higher).", "The relaxed crystal is itself among the listed phases, one built by analogy with a form of Ca₂ScPt₇P₃.", "No lower state came from starting with parallel or opposed spins."]}, "run_times": {"relaxation_and_ground_state": ["The learned potential PET-MAD, first guess at the structure, which DFT may not use (13 atoms): 13 s on 4 vCPUs (AMD EPYC).", "Our DFT code, r²SCAN single point, 7 runs (13 atoms): from 10 s (144 k-points, light settings) to 40 s (400 k-points) on 4 vCPUs (AMD EPYC), summing to 3.0 min.", "Our DFT code, r²SCAN single point, 3 runs (26 atoms, spin-polarised, light settings): from 27 s (72 k-points) to 79 s (100 k-points) on 16 vCPUs (AMD EPYC), summing to 2.3 min.", "Our DFT code, r²SCAN relaxation, 2 runs (13 atoms): 14 s (243 k-points, 5 steps) and 17 s (400 k-points, 4 steps) on 16 vCPUs (AMD EPYC).", "Our DFT code, r²SCAN single point with band energies (13 atoms, 200 k-points, bands at 106 k-points): 17 s on 16 vCPUs (AMD EPYC).", "Our DFT code, r²SCAN single point with density of states (13 atoms, 147 k-points, 1,176-point k-mesh for the density of states): 15 s on 16 vCPUs (AMD EPYC).", "Our DFT code, r²SCAN+SOC single point with density of states (13 atoms, 147 k-points, 1,176-point k-mesh for the density of states): 52 s on 16 vCPUs (AMD EPYC).", "Together these used 80 vCPU-minutes."]}}